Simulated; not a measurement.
{"formula": "Mg5Ni6In", "space_group": "Cmmm", "property": "plasma frequency and Fermi velocity", "method": {"name": "r²SCAN", "program": "The DFT code and BoltzTraP2 26.3.1", "known_error": "In our tests on 28 metals, its plasma frequencies missed the measured ones by 13% in the median and were mostly too high, most of all in the magnets Fe and FeSn, at 1.7 and 2.6 times the measured."}, "notes": ["BoltzTraP2 interpolated the bands from 1368 irreducible k-points. The sums over the Fermi surface are at 300 K, without spin–orbit coupling. The plasma frequency is Drude's, unscreened. All electrons are taken to have one mean free path λ, which isn't calculated. Correlations that make electrons heavier are left out.", "These are the figures of the magnetic order that is given, and can change much with that order."], "caution": "The crystal's structure or ground state is in some doubt; see the notes after the results.", "structure": {"cell": {"a": 4.289, "b": 12.874, "c": 6.069}, "sites": [["Mg", "2a", 0, 0, 0], ["Mg", "4i", 0, 0.3326, 0], ["Mg", "4j", 0, 0.3322, 0.5], ["Ni", "4l", 0, 0.5, 0.2466], ["Ni", "8n", 0, 0.1672, 0.2493], ["In", "2d", 0, 0, 0.5]], "relaxed_in": "r²SCAN", "starting_structure": "a calculated one from the Alexandria database"}, "values": {"plasma_frequency_eV": 5.42, "rms_fermi_velocity_1e5_m_per_s": 6.97, "resistivity_times_mean_free_path_1e-16_ohm_m2": 12.8, "lowest_plasma_frequency_eV": 5.33, "highest_plasma_frequency_eV": 5.53, "resistivity_times_mean_free_path_along_best_axis_1e-16_ohm_m2": 12.1, "resistivity_times_mean_free_path_along_worst_axis_1e-16_ohm_m2": 13.3, "spin_polarisation_of_current_percent": 49}, "ground_state": {"method": "r²SCAN", "program": "dft", "energy_above_hull_meV_per_atom": 48, "magnetic_order": "ferromagnetic"}, "notes_on_the_results": {"notes": ["The plasma frequency is 5.53 eV along a, 5.40 along b and 5.33 along c, with a root mean square of 5.42.", "The resistivity times λ is 12.1 × 10⁻¹⁶ Ω m² along a, 13.0 along c and 13.3 along b, with a harmonic mean of 12.8.", "The mean plasma frequency is 4.67 eV for the majority spin and 2.74 eV for the minority spin, which add in squares. In these sums the two spins have 0.19 and 0.13 states per eV and atom, with root-mean-square velocities of 7.81 and 5.53 × 10⁵ m/s. With one relaxation time, the current's spin polarisation is 49%, in favour of the majority spin.", "The remaining notes are on the crystal's structure and ground state.", "The crystal's relaxation began in space group P2/m with 12 atoms in the primitive cell, and ended within 0.03 Å of the higher symmetry of space group Cmmm.", "DFT often gives a metal weak moments that the real one lacks, so this one's may not be real."]}, "run_times": {"this_property": ["r²SCAN single point with band energies, 9 runs (12 atoms, 576 k-points, spin-polarised): from 26 s (bands at 456 k-points) to 2.0 min (bands at 516 k-points) on 16 vCPUs, summing to 8.2 min.", "BoltzTraP2, band interpolation and Boltzmann transport, 4 runs (12 atoms, 16 bands): from 24 s (216 irreducible k-points) to 30 s (1,368 irreducible k-points) on 4 vCPUs (AMD EPYC), summing to 1.8 min.", "Together these used 2.3 vCPU-hours."]}}